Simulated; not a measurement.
{"formula": "Tb2Tl", "space_group": "Pmmn", "property": "plasma frequency and Fermi velocity", "method": {"name": "r²SCAN", "program": "Our DFT code and BoltzTraP2 26.3.1", "known_error": "In our tests on 28 metals, its plasma frequencies missed the measured ones by 13% in the median and were mostly too high, most of all in the magnets Fe and FeSn, at 1.7 and 2.6 times the measured."}, "notes": ["BoltzTraP2 interpolated the bands from 288 irreducible k-points. The sums over the Fermi surface are at 300 K, without spin–orbit coupling. The plasma frequency is Drude's, unscreened. All electrons are taken to have one mean free path λ, which isn't calculated. Correlations that make electrons heavier are left out.", "These are the figures of the magnetic order that is given, and can change much with that order.", "The remaining notes are on the crystal's structure and ground state.", "Tb is calculated as trivalent, with its 4f electrons held in the core, so their moment and levels are left out. Its PAW file is pslibrary's, regenerated with an added f projector that was set by agreement with VASP.", "The ground state's values with spin–orbit coupling are our DFT code's without it, plus the changes that VASP finds in r²SCAN, since our DFT code can't add it with our PAW files that hold 4f electrons in the core."], "caution": "The crystal's structure or ground state is in some doubt; see the notes after the results.", "values": {"plasma_frequency_eV": 1.9, "rms_fermi_velocity_1e5_m_per_s": 2.97, "resistivity_times_mean_free_path_1e-16_ohm_m2": 43.2, "lowest_plasma_frequency_eV": 1.8, "highest_plasma_frequency_eV": 1.97, "resistivity_times_mean_free_path_along_best_axis_1e-16_ohm_m2": 40.8, "resistivity_times_mean_free_path_along_worst_axis_1e-16_ohm_m2": 49.1, "spin_polarisation_of_current_percent": 19}, "structure": {"origin_choice": 2, "cell": {"a": 5.42, "b": 6.728, "c": 9.284}, "sites": [["Tb", "2a", 0.25, 0.25, 0.0774], ["Tb", "2b", 0.25, 0.75, 0.4073], ["Tb", "4e", 0.25, 0.5132, 0.7415], ["Tl", "2a", 0.25, 0.25, 0.416], ["Tl", "2b", 0.25, 0.75, 0.078]], "relaxed_in": "r²SCAN", "starting_structure": "a measured one from the Crystallography Open Database"}, "ground_state": {"method": "r²SCAN", "program": "our DFT code", "energy_above_hull_meV_per_atom": 15, "magnetic_order_without_4f_moments": "ferromagnetic", "kind_of_order_is_decided_in_this_method": false}, "notes_on_the_results": {"notes": ["The plasma frequency is 1.97 eV along c, 1.94 along a and 1.80 along b, with a root mean square of 1.90.", "The resistivity times λ is 40.8 × 10⁻¹⁶ Ω m² along a, 40.8 along c and 49.1 along b, with a harmonic mean of 43.2.", "The mean plasma frequency is 1.47 eV for the majority spin and 1.21 eV for the minority spin, which add in squares. In these sums the two spins have 0.33 and 0.11 states per eV and atom, with root-mean-square velocities of 2.66 and 3.75 × 10⁵ m/s. With one relaxation time, the current's spin polarisation is 19%, in favour of the majority spin.", "The remaining notes are on the crystal's structure and ground state.", "The crystal's relaxation began in space group P6_3/mmc with 6 atoms in the primitive cell, and didn't keep that symmetry.", "The magnetic order is undecided, since the lowest states are too close to rank with confidence. DFT often gives a metal weak moments, outside its 4f shells, that the real one lacks, so this one's may not be real.", "Its lanthanide's own metal may have a lower magnetic order or stacking than we have counted, which could raise the energy above the hull slightly."]}, "run_times": {"this_property": ["Our DFT code, r²SCAN single point with band energies, 5 runs (12 atoms, 280 k-points, spin-polarised): from 34 s (bands at 52 k-points) to 70 s (bands at 320 k-points) on 16 vCPUs (AMD EPYC), summing to 4.4 min.", "BoltzTraP2, band interpolation and Boltzmann transport, 3 runs (12 atoms): from 3 s (20 bands, 52 irreducible k-points) to 3 s (19 bands, 288 irreducible k-points) on 4 vCPUs (Intel Xeon), summing to 9 s.", "Together these used 70 vCPU-minutes."]}}